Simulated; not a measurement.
{"formula": "Sn3Bi2", "space_group": "Immm", "property": "Mössbauer parameters", "of": {"nucleus": "119Sn"}, "method": {"name": "r²SCAN+rVV10", "program": "dft", "known_error": "In our tests its isomer shifts missed 27 measured ones by 0.12 mm/s on average, and its splittings were typically a quarter off, and too large for tin(II)."}, "notes": ["The parameters are for atoms at rest. Velocities are for the γ ray of 23.87 keV. The splitting has the sign of eQVzz, for the excited level's tabulated quadrupole moment Q of −132 mb (Stone, IAEA, INDC(NDS)-0833, 2021). A site's number counts its element's sites in the structure's order.", "The isomer shift is against CaSnO₃ or SnO₂, from the density at the nucleus by a straight line that is fitted to the measured shifts of 27 sites. How well it ranks similar crystals hasn't been tested.", "Spin–orbit coupling is left out, which can move the gradients at and beside Sn and Bi. In our tests it moved some heavy elements' by next to nothing, and Bi's in Bi₂Se₃ by over half."], "caution": "The crystal's structure or ground state is in some doubt; see the notes after the results.", "structure": {"cell": {"a": 4.103, "b": 8.358, "c": 8.597}, "sites": [["Sn", "2a", 0, 0, 0], ["Sn", "4h", 0, 0.219, 0.5], ["Bi", "4j", 0.5, 0, 0.2897]], "relaxed_in": "r²SCAN+rVV10", "starting_structure": "a calculated one from the Alexandria database"}, "values": {"sites": {"Sn1": {"isomer_shift_mm_per_s": 2.6, "quadrupole_splitting_mm_per_s": 0.48, "Vzz_1e21_V_per_m2": -5.56, "asymmetry": 0.5, "Vzz_axis": "along b"}, "Sn2": {"isomer_shift_mm_per_s": 2.84, "quadrupole_splitting_mm_per_s": 0.2, "Vzz_1e21_V_per_m2": -2.18, "asymmetry": 0.76, "Vzz_axis": "along a"}}, "mean_isomer_shift_mm_per_s": 2.76}, "ground_state": {"method": "r²SCAN+rVV10", "program": "dft", "energy_above_hull_meV_per_atom": 144, "magnetic_order": "none"}, "notes_on_the_results": {"notes": ["At Sn2, a coarser mesh of k-points changes the quadrupole splitting by 0.01 mm/s.", "By Löwdin's projections, Sn1's valence shell holds 1.59 s and 2.42 p electrons, of which the p orbital along the axis of Vzz holds 0.86 electrons, and the two across it 0.78 each on average; Sn2's valence shell holds 1.70 s and 2.30 p electrons, of which the p orbital along the axis of Vzz holds 0.78 electrons, and the two across it 0.76 each on average. These counts move charge from anions to cations, so they compare only between sites with like neighbours, and to about 0.03 electron. In our tests an imbalance of under 0.2 electron followed the gradient poorly. In a few test crystals an s electron was worth about +3.6 mm/s of shift, and a p electron −0.4.", "The remaining notes are on the crystal's structure and ground state.", "The crystal's relaxation moved far from the starting structure.", "The crystal's relaxation began in space group C2/m with 5 atoms in the primitive cell, and ended within 0.03 Å of the higher symmetry of space group Immm."]}, "run_times": {"this_property": ["r²SCAN+rVV10 single point with electric field gradients, 2 runs (5 atoms): 7 s (1,296 k-points) and 30 s (2,880 k-points) on 16 vCPUs.", "r²SCAN+rVV10 single point (5 atoms, 576 k-points): 6 s on 16 vCPUs (AMD EPYC).", "Together these used 11 vCPU-minutes."]}}